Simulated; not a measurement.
{"formula": "Gd3Ga5O12", "space_group": "Ia-3d", "property": "relaxed structure and ground state", "method": {"name": "r²SCAN+D3", "program": "dft", "in_general": "The crystal is relaxed with density functional theory in a plane-wave PAW code, using r²SCAN+D3, with spin. That is r²SCAN, a meta-GGA functional, with the D3(BJ) correction for dispersion forces. DFT starts from a learned potential's guess (PET-MAD or PET-OMat) where that lies near the starting structure, and from the starting structure too where the guess goes far. A few collinear magnetic orders are tried wherever a moment survives, and the relaxation keeps the starting symmetry unless such an order lowers it. All this is at 0 K, for perfectly ordered crystals, without zero-point energy, spin–orbit coupling or a Hubbard U. D3 adds an attraction between pairs of atoms, whose strength goes by their elements and their numbers of neighbours. It is used with Becke–Johnson damping and without its three-body term. D4 has one, but its pair terms differ too, since they depend on charges and have other fitted numbers. In the binding between layers, chains or molecules, that difference outweighed the triples in about half of 38 crystals that we compared. For some elements the pairs' strength can change abruptly with the number of neighbours, which put steps of up to 75 meV per atom in the energies of their measured crystals as we scaled the cells. Such steps turned up with Cr, Mn, Fe, Co, Ni, Ge, Mo, Tc, Ru, Pd, In, Sn, W, Re, Tl and Pb, though seldom with some of them."}, "structure": {"cell": {"a": 12.34}, "sites": [["Gd", "24c", 0.125, 0, 0.25], ["Ga", "16a", 0, 0, 0], ["Ga", "24d", 0.375, 0, 0.25], ["O", "96h", 0.0288, 0.0542, 0.6492]], "relaxed_in": "r²SCAN+D3", "starting_structure": "a measured one from the Crystallography Open Database", "before_relaxation": {"space_group": "Ia-3d", "cell": {"a": 12.383}, "sites": [["Gd", "24c", 0.125, 0, 0.25], ["Ga", "16a", 0, 0, 0], ["Ga", "24d", 0.375, 0, 0.25], ["O", "96h", 0.0289, 0.0542, 0.6494]]}}, "values": {"volume_Å3_per_atom": 11.74, "density_g_per_cm3": 7.16, "formation_energy_eV_per_atom": -2.813, "band_gap_eV": 4.1, "least_direct_gap_eV": 4.1, "magnetic_order": "antiferromagnetic", "net_spin_moment_μB_per_formula_unit": 0.0, "largest_atomic_spin_moment_μB": 6.88}, "measured": ["Measured at an unlisted temperature: a = 12.383 Å (Sawada, Journal of Solid State Chemistry, 1997; COD 9013458). The relaxed volume is 1.0% smaller. In the measured cell, the relaxed fractional coordinates put every atom within 0.01 Å of its measured place."], "notes_on_the_results": {"notes": ["Relaxed Gd₃Ga₅O₁₂: space group Ia-3d, 80 atoms in the primitive cell, 11.74 Å³ per atom, 7.16 g/cm³", "Neighbours: Gd has 8 O (4 at 2.37 and 4 at 2.46 Å). Ga1 has 6 O at 1.99 Å [GaO₆ octahedron, angles 85 to 95°]. Ga2 has 4 O at 1.85 Å [GaO₄ tetrahedron, angles 100 to 114°]. O has 2 Ga at 1.85 and 1.99 Å (128° apart) and 2 Gd at 2.37 and 2.46 Å. The shortest Gd–Ga distance is 3.08 Å, Ga–Ga 3.45 Å and Gd–Gd 3.78 Å.", "Formation energy: −2.813 eV per atom, from ferromagnetic hcp Gd (space group P6_3/mmc), α-Ga (space group Cmce) and O₂ molecules.", "Magnetism: undecided, since the lowest states are too close to rank with confidence. One has a net moment of 7.0 μB per formula unit, and the results here are for another, which is antiferromagnetic, with no net moment. Spins are opposed in 2/3 of the Gd–Gd pairs at 3.78 Å. The moments within atomic spheres, whose radii are about 0.4 of each atom's shortest bond and so grow with it, are Gd ±6.88 μB.", "This is the lowest state found from 23 collinear starts. On the structure relaxed from parallel spins, rougher runs with fewer k-points give the states these energies in meV per Gd, by the share of Gd–Gd pairs that are opposed: 2/3 at 3.78 Å, half at 5.77 Å and 5/6 at 6.17 Å, −0.6; this order (2/3 at 3.78 Å, 1/3 at 5.77 Å and 2/3 at 6.17 Å), −0.6; 2/3 at 3.78 Å, 1/3 at 5.77 Å and all at 6.17 Å, −0.6; 2/3 at 3.78 Å, 2/3 at 5.77 Å and none at 6.17 Å, −0.6; parallel, 0. With the full k-points, and relaxed only where that promised a gain, this state lies 0.6 meV per Gd below parallel spins. Relaxing this order promised next to no gain, so its structure is the one to which the parallel start relaxed. The gap depends on the order: in r²SCAN+D3 and on the same k-points, the other state, with a net moment of 7.0 μB per formula unit, has a gap that is 0.07 eV narrower. In the rougher runs, an opposed order at −0.6 meV per Gd has a gap in r²SCAN+D3 that is 0.14 eV wider than parallel spins'. The list leaves out further states, from −0.6 up.", "Band gap (r²SCAN+D3): 4.10 eV, direct, at Γ."]}, "run_times": {"this_calculation": ["The learned potential PET-OMat, first guess at the structure, which DFT may not use (80 atoms): 6 s on 4 vCPUs (AMD EPYC).", "r²SCAN+D3 single point, 29 runs (spin-polarised): from 36 s (80 atoms, 2×2×2 k-mesh, light settings) to 10 min (80 atoms, 4×4×4 k-mesh) on 16 vCPUs, summing to 63 min.", "r²SCAN+D3 relaxation (80 atoms, 3×3×3 k-mesh, spin-polarised, 6 steps): 6.3 min on 16 vCPUs (Intel Xeon).", "r²SCAN+D3 single point with band energies, 2 runs (80 atoms, 4×4×4 k-mesh, spin-polarised): 8.8 min (bands at 14 k-points) and 11 min (bands at 9 k-points) on 16 vCPUs (AMD EPYC).", "s-dftd3, D3 dispersion energies at several volumes (80 atoms): 2 s on 4 vCPUs (AMD EPYC).", "Together these used 24 vCPU-hours."]}}